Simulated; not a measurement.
{"formula": "Ru2VSi", "space_group": "Fm-3m", "property": "relaxed structure and ground state", "method": {"name": "MS2", "program": "VASP 6.6.1", "in_general": "The crystal is relaxed with density functional theory in VASP, a plane-wave PAW code, using MS2, a meta-GGA functional, with spin. DFT starts from a learned potential's guess (PET-MAD or PET-OMat) where that lies near the starting structure, and from the starting structure too where the guess goes far. A few collinear magnetic orders are tried wherever a moment survives, and the relaxation keeps the starting symmetry unless such an order lowers it. All this is at 0 K, for perfectly ordered crystals, without zero-point energy, spin–orbit coupling, a Hubbard U or long-range dispersion forces. VASP gives the energies, forces and stresses, and our own optimiser moves the atoms and the cell, with the stress corrected for the finite cutoff. In our tests, runs on one structure settled in states up to 0.17 eV per atom apart, and volumes were up to 8% too small.", "caveats": ["In our tests on magnetic metals, MS2's runs in VASP on one structure settled in states up to 0.17 eV per atom apart."]}, "values": {"volume_Å3_per_atom": 12.8, "density_g_per_cm3": 9.12, "formation_energy_eV_per_atom": -0.612, "band_gap_eV": 0.0, "magnetic_order": "antiferromagnetic", "net_spin_moment_μB_per_formula_unit": 0.0, "largest_atomic_spin_moment_μB": 0.85}, "structure": {"cell": {"a": 5.894}, "sites": [["Ru", "8c", 0.25, 0.25, 0.25], ["V", "4a", 0, 0, 0], ["Si", "4b", 0.5, 0.5, 0.5]], "relaxed_in": "MS2", "starting_structure": "a calculated one from the Materials Project", "before_relaxation": {"space_group": "Fm-3m", "cell": {"a": 5.907}, "sites": [["Ru", "8c", 0.25, 0.25, 0.25], ["V", "4a", 0, 0, 0], ["Si", "4b", 0.5, 0.5, 0.5]]}}, "notes_on_the_results": {"notes": ["Relaxed Ru₂VSi: space group Fm-3m, 4 atoms in the primitive cell, 12.80 Å³ per atom, 9.12 g/cm³", "Neighbours: Ru has 4 Si at 2.55 Å, 4 V at 2.55 Å and 6 Ru at 2.95 Å. V has 8 Ru at 2.55 Å and 6 Si at 2.95 Å. Si has 8 Ru at 2.55 Å and 6 V at 2.95 Å.", "Formation energy: −0.612 eV per atom, from hcp Ru (space group P6_3/mmc), bcc V (space group Im-3m) and Si (space group Fd-3m).", "Magnetism: antiferromagnetic, with no net moment. Spins are opposed in 2/3 of the V–V pairs at 4.17 Å and in 1/3 at 5.89 Å. The moments within atomic spheres, whose radii are about 0.4 of each atom's shortest bond and so grow with it, are V ±0.85 μB.", "This is the lowest state found from five collinear starts. On the structure relaxed from parallel spins, rougher runs with fewer k-points give the states these energies in meV per V, by the share of V–V pairs that are opposed: this order (2/3 at 4.16 Å and 1/3 at 5.89 Å), −45; parallel, 0; 2/3 at 4.16 Å and none at 5.89 Å, +1.9; half at 4.16 Å and all at 5.89 Å, +26. With each relaxed and with the full k-points, this state lies 42 meV per V below parallel spins. The list leaves out the state without moments, which lies at +185.", "Band gap (MS2): none, as the valence and conduction bands overlap, by at least 0.16 eV. The density of states at the Fermi level, averaged over about 0.1 eV, is 0.26 per eV per atom."]}, "run_times": {"this_calculation": ["The learned potential PET-OMat, first guess at the structure, which DFT may not use (4 atoms): 7 s on 4 vCPUs (Intel Xeon).", "VASP, MS2 single point, 8 runs (light settings): from 71 s (4 atoms, 432 k-points) to 36 min (16 atoms, 128 k-points, spin-polarised) on 4 vCPUs (AMD EPYC), summing to 87 min.", "VASP, MS2 single point, 2 runs (spin-polarised): 5.4 min (8 atoms, 490 k-points) and 16 min (16 atoms, 245 k-points) on 16 vCPUs (Intel Xeon).", "The learned potential PET-OMat, finite-difference Hessian to precondition DFT's relaxation, 4 runs: from 9 s (4 atoms) to 11 s (16 atoms) on 4 vCPUs, summing to 39 s.", "VASP, MS2 relaxation, 4 runs (spin-polarised): from 2.9 min (4 atoms, 7×7×7 k-mesh, 3 steps) to 58 min (16 atoms, 245 k-points, 5 steps) on 16 vCPUs, summing to 80 min.", "VASP, MS2 single point with band energies (16 atoms, 245 k-points, bands at 284 k-points, spin-polarised): 1.7 h on 16 vCPUs (AMD EPYC).", "Together these used 60 vCPU-hours."]}}